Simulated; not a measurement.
{"formula": "Y3AuAl3Ge2", "space_group": "P-62m", "property": "Mössbauer parameters", "of": {"nucleus": "197Au"}, "method": {"name": "r²SCAN", "program": "dft", "known_error": "Those of linear gold(I) were 11 to 38% too small, and those of square-planar gold(III) up to 1.9 mm/s off, most of all where the measured one is near zero."}, "notes": ["Spin–orbit coupling is left out, which can move the gradients at and beside Au. In our tests it moved some heavy elements' by next to nothing, and Bi's in Bi₂Se₃ by over half.", "The line was fitted to shifts from −1.47 to +2.45 mm/s, so one outside that range may be further off."], "structure": {"cell": {"a": 7.046, "c": 4.245}, "sites": [["Y", "3f", 0.4143, 0, 0], ["Au", "1a", 0, 0, 0], ["Al", "3g", 0.7646, 0, 0.5], ["Ge", "2d", "1/3", "2/3", 0.5]], "relaxed_in": "r²SCAN", "starting_structure": "a calculated one from the Alexandria database"}, "values": {"sites": {"Au": {"isomer_shift_mm_per_s": null, "quadrupole_splitting_mm_per_s": -0.81, "Vzz_1e21_V_per_m2": -7.65, "asymmetry": 0, "Vzz_axis": "along c"}}}, "ground_state": {"method": "r²SCAN", "program": "dft", "energy_above_hull_meV_per_atom": 3, "magnetic_order": "none"}, "notes_on_the_results": {"notes": ["The parameters are for atoms at rest. Velocities are for the γ ray of 77.3 keV. The splitting has the sign of eQVzz, for the ground level's tabulated quadrupole moment Q of +547 mb (Stone, IAEA, INDC(NDS)-0833, 2021).", "At Au the isomer shift comes out as +4.54 mm/s.", "By Löwdin's projections in the DFT code, Au's d orbitals hold 9.51 electrons, and dxy + dx²−y² − (dxz + dyz)/2 − dz² is +0.03, with z along the axis of Vzz. These counts move charge from anions to cations, so they compare only between sites with like neighbours, and to about 0.03 electron. A positive imbalance makes Vzz more positive, but uneven p orbitals, which aren't counted, often outweigh it.", "The isomer shift is against a source in Pt, from the density at the nucleus by a straight line that is fitted to the measured shifts of 12 sites. It misses those by nearly a fifth of their range, so the shift isn't given as a value."]}, "run_times": {"this_property": ["r²SCAN single point with electric field gradients (9 atoms, 2,736 k-points): 88 s on 4 vCPUs (Intel Xeon).", "r²SCAN single point with electric field gradients on a coarser k-mesh as a check (9 atoms, 1,215 k-points): 52 s on 4 vCPUs (Intel Xeon).", "r²SCAN single point (9 atoms, 588 k-points): 16 s on 4 vCPUs (AMD EPYC).", "Together these used 10 vCPU-minutes."]}}